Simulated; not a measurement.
{"formula": "V5O9", "space_group": "P-1", "property": "each d shell's own U and V, and the gap and moments with them", "method": {"name": "linear response for U and V in r²SCAN, starting from the crystal as relaxed in r²SCAN+U (U = 1 eV on V)", "program": "dft", "settings": {"element": "V"}, "run_in": "r²SCAN+U+V", "as_run": ["The DFT code calculated U and V by linear response in r²SCAN, from small finite shifts of the levels, in the ground state's magnetic order and with no atom moved, and repeated that until they were self-consistent."], "by_quantity": ["band gap, spin moment of V: r²SCAN with its own U and V"], "in_general": "U, the repulsion within a d shell, and V, that with the ligands' p shells, come from their occupations' response to shifted levels, self-consistently in r²SCAN, on the ground state's structure and magnetic order. A U belongs to its functional and orbitals, here the 2+ ions'. Gaps missed measured ones by 0.4 eV on average in chlorides, bromides and chalcogenides, and 1 in oxides. MnF₂'s is over 3 eV too narrow. The DFT code calculates the states, their responses and each U and V. Our own scripts take means, gaps and orbitals' shares from its outputs, and the middle of any V that it gives only as a range.", "caveats": ["U and V are calculated, but the orbitals on which they act were chosen here partly for giving gaps nearer to some measured ones, perhaps including this crystal's."]}, "notes": ["The DFT code calculated U and V by linear response in r²SCAN, from small finite shifts of the levels, in the ground state's magnetic order and with no atom moved, and repeated that until they were self-consistent."], "values": {"mean_U_by_linear_response_in_r²SCAN_in_eV": 6.4, "mean_V_to_the_ligands_by_linear_response_in_r²SCAN_in_eV": 1.31, "band_gap_by_r²SCAN+U+V_in_eV": 2.13, "band_gap_by_r²SCAN+U_with_its_own_U_and_no_V_in_eV": 1.62, "largest_moment_of_an_atom_by_r²SCAN+U+V_in_μB": 1.54}, "structure": {"cell": {"a": 5.5, "b": 6.962, "c": 8.405, "alpha": 70.55, "beta": 74.75, "gamma": 71.83}, "sites": [["V", "1a", 0, 0, 0], ["V", "1c", 0, 0.5, 0], ["V", "2i", 0.2659, 0.1832, 0.5754], ["V", "2i", 0.2781, 0.6776, 0.5833], ["V", "2i", 0.3599, 0.6634, 0.1962], ["V", "2i", 0.3594, 0.1449, 0.2125], ["O", "2i", 0.0281, 0.688, 0.756], ["O", "2i", 0.0636, 0.7022, 0.4194], ["O", "2i", 0.0907, 0.696, 0.0789], ["O", "2i", 0.2526, 0.9631, 0.136], ["O", "2i", 0.2873, 0.9961, 0.7942], ["O", "2i", 0.3113, 0.9643, 0.4647], ["O", "2i", 0.3718, 0.3498, 0.9772], ["O", "2i", 0.4087, 0.3488, 0.3269], ["O", "2i", 0.419, 0.3679, 0.633]], "relaxed_in": "r²SCAN+U (U = 1 eV on V)", "starting_structure": "a measured one from the Crystallography Open Database"}, "notes_on_the_results": {"notes": ["U: V1 6.31, V2 6.45, V3 6.40, V4 6.43, V5 6.57 and V6 6.24 eV. V: V–O 1.36 eV at 1.72 Å and 0.81 eV at 2.21 Å, with 0.92 to 1.60 eV at lengths between.", "Raising the d levels of one V atom drives electrons out of its shell at 0.271 per eV with the potential held, and at 0.104 once the other electrons have responded, on average over the V atoms. U is roughly the difference of those two rates' reciprocals.", "Occupations of the natural d orbitals, out of 1: V1, 3.06 electrons, majority 0.98 × 2, 0.24, 0.22, 0.10 and minority 0.20, 0.17, 0.06 × 3; V2, 3.04 electrons, majority 0.98 × 2, 0.27, 0.17, 0.12 and minority 0.20, 0.15, 0.08, 0.05 × 2; V3, 2.92 electrons, majority 0.99, 0.36, 0.29, 0.23, 0.18 and minority 0.27, 0.24, 0.15, 0.13, 0.08. The other atoms' are left out.", "Band gap: U and V give 2.13 eV, the same U alone gives 1.62 eV, and plain r²SCAN gives none.", "Moments within atomic spheres, with U and V, with the same U alone and with neither, in turn: V1 1.52, 1.53 and 1.19; V2 1.54, 1.54 and 1.40; V3 0.84, 0.87 and 0.87; V4 0.84, 0.87 and 0.94; V5 0.93, 0.95 and 1.08; V6 1.51, 1.51 and 1.35 μB.", "Within 0.3 eV of the k-mesh's band edges, the valence band is 50% V d and 49% O p, and the conduction band 82% V d and 15% O p. Here d is counted on the 2+ ions' orbitals.", "The valence band's top has the majority spin, by 0.90 eV, and the conduction band's bottom has the majority spin, by 1.08 eV."]}, "run_times": {"this_calculation": ["r²SCAN+U+V self-consistent Hubbard parameters by finite-difference linear response in the cell and a supercell, with ground states and bands (224 atoms, 2 k-points, spin-polarised): 9.1 h on 60 vCPUs (AMD EPYC)."]}}